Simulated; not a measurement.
{"formula": "HgCd2S3", "space_group": "Cc", "property": "point defect", "of": {"defect": "Cd on Hg's site"}, "method": {"name": "HSE06 supercell at one k-point, with the atoms held where r²SCAN+rVV10 left them after a search in PBEsol, and corrected for its size", "program": "VASP 6.6.1, with our DFT code for the band gap and the permittivities, and pydefect 0.10.1 for the correction", "known_error": "This sort of defect wasn't checked systematically, but donors' levels deeper than 0.1 eV were 0.3 eV from measured ones on average, and anion vacancies' 0.5 eV."}, "notes": ["Charges from +2 to −2 were calculated, in a supercell of 48 atoms whose images lie 11.0 Å apart. There, at one mean-value k-point, away from Γ, VASP relaxed 14 defect structures with PBEsol, and then, with r²SCAN+rVV10, the best at each charge that the defect held. A relaxation stops, often at its first step in the second functional, once it is predicted to gain under 4 meV more in the first or 8 meV in the second, and that gain is counted. One that runs out of steps may have up to 50 meV left. The size correction (after Kumagai and Oba) uses a static permittivity of 11.8 to 12.6 by axis.", "VASP then ran HSE06 on one of the defect's structures and on the perfect cell, with the atoms held. Those are the states that were stable in r²SCAN or might become so, and the hybrid hasn't tested any other charge. The valence-band top is the perfect cell's highest level, moved by r²SCAN's step from its k-point to the true top, and the gap of 1.5 eV is HSE06's by our DFT code. These values leave out spin–orbit coupling, which hardly changes the ground state's gap.", "An electron that might trap itself beside it wasn't sought. Only the nearest neighbours are listed, so longer bonds may be left out.", "The remaining notes are on the crystal's structure and ground state.", "Without spin–orbit coupling, a narrow gap in r²SCAN+rVV10 of a compound of Sb, Te, Hg or Tl can be too wide as well as too narrow."], "values": {"host_band_gap_eV": 1.52, "stable_charges": [0], "transition_levels": []}, "structure": {"cell": {"a": 7.182, "b": 12.436, "c": 7.188, "beta": 109.53}, "sites": [["Hg", "4a", 0, 0.0841, 0], ["Cd", "4a", 0.0001, 0.25, 0.5002], ["Cd", "4a", 0.4985, 0.0829, 0.5002], ["S", "4a", 0.3729, 0.4159, 0.123], ["S", "4a", 0.3739, 0.2483, 0.6266], ["S", "4a", 0.3774, 0.0837, 0.1266]], "relaxed_in": "r²SCAN+rVV10", "starting_structure": "a calculated one from the Alexandria database"}, "ground_state": {"method": "r²SCAN+rVV10", "program": "our DFT code", "energy_above_hull_meV_per_atom": 18, "magnetic_order": "none"}, "notes_on_the_results": {"notes": ["The defect is neutral at every Fermi level, with no level found in the gap. No positive state was found to be stable in the gap. No negative state was found to be stable in the gap.", "Counting from the valence-band top, the study from r²SCAN+rVV10's energies, in the same gap, has no level in the gap.", "At a charge of 0, it has 4 S at 2.54 Å, where Hg had 4 S at 2.56 Å."]}, "run_times": {"this_property": ["Our DFT code, r²SCAN single point, 2 runs (12 atoms): 10 s (32 k-points) and 32 s (135 k-points) on 4 vCPUs (AMD EPYC).", "Our DFT code, r²SCAN single point with band energies (12 atoms, 84 k-points, bands at 150 k-points): 22 s on 16 vCPUs (AMD EPYC).", "Our DFT code, r²SCAN single point with band energies, 2 runs (12 atoms): 18 s (4×4×4 k-mesh, bands at 4 k-points) and 33 s (84 k-points, bands at 5 k-points) on 4 vCPUs (AMD EPYC).", "Our DFT code, HSE06 single point (12 atoms, 63 k-points): 2.4 min on 16 vCPUs (AMD EPYC).", "Our DFT code, r²SCAN DFPT Γ-point phonons, permittivity and Born charges with their ground state (12 atoms, 84 k-points, 288-point k-mesh for the density and further k-points of its own for the field's response): 5.0 min on 16 vCPUs (AMD EPYC).", "pydefect, finite-size charge corrections, 13 runs: 2 to 3 s each on 4 vCPUs, summing to 31 s.", "Its runs, timed or not, include those on the perfect crystal, and the semilocal search for the defect's structures."]}}